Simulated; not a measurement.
{"formula": "Lu5Co4Si14", "space_group": "P2_1/c", "property": "magnetic ground state among collinear orders", "method": {"name": "r²SCAN", "program": "dft", "known_error": "On metals of V to Ni other than oxides and halides in our tests, it told rightly whether a magnet has a net moment or is an antiferromagnet in 82 of 96, made strong magnets' net moments 14% too large on average, and gave moments to 13 of 22 that have no magnetic order. Its competing phases and elements may have used any of our builds. Put on one zero, their energies agreed within 0.13 meV per atom in nine of ten, but about one magnetic run in fifty ended in another state."}, "notes": ["The moments are spins alone, and a site's is that within a sphere whose radius is about 0.4 of its atom's shortest bond.", "A label such as Lu1 counts that element's sites, in the structure's order.", "The polarisation is averaged over about 0.1 eV.", "Moments that are too large can reverse the polarisation's sign, as they do in iron.", "In our tests r²SCAN made most magnetic metals' net moments too large, a few by over half. A weak moment can be several times too large, and even a large one may not be real."], "caution": "Some of these results are doubtful; see the notes after them.", "structure": {"cell": {"a": 12.201, "b": 7.692, "c": 7.638, "beta": 98.8}, "sites": [["Lu", "2a", 0, 0, 0], ["Lu", "4e", 0.3651, 0.2481, 0.3422], ["Lu", "4e", 0.3654, 0.7491, 0.3399], ["Co", "4e", 0.0003, 0.6275, 0.8718], ["Co", "4e", 0.25, 0.5002, 0.5608], ["Si", "4e", 0.0001, 0.1648, 0.3354], ["Si", "4e", 0.178, 0.2266, 0.5499], ["Si", "4e", 0.1783, 0.0058, 0.7693], ["Si", "4e", 0.1786, 0.5059, 0.8175], ["Si", "4e", 0.1782, 0.7264, 0.038], ["Si", "4e", 0.4395, 0.0005, 0.1087], ["Si", "4e", 0.4413, 0.0003, 0.6125]], "relaxed_in": "r²SCAN", "starting_structure": "a calculated one from the Materials Project"}, "values": {"magnetic_order": "ferromagnetic", "kind_of_order_is_decided_in_this_method": false, "net_moment_μB_per_formula_unit": 1.23, "magnetisation_T": 0.04, "site_moments_μB": {"Lu1": 0.04, "Co1": 0.6}, "spin_polarisation_at_fermi_level_percent": 25, "list_of_orders": [{"order": "parallel spins", "energy_meV_per_magnetic_atom": 0}, {"order": "spins opposed in none of the Co1–Co1 pairs at 4.27 Å and all at 12.20 Å", "energy_meV_per_magnetic_atom": 3.7}, {"order": "spins opposed in all of the Co1–Co1 pairs at 4.27 Å and none at 12.20 Å (0.4 μB on Co)", "energy_meV_per_magnetic_atom": 18.3}, {"order": "spins opposed in half of the Co1–Co1 pairs at 4.27 Å and none at 12.20 Å (0.4 μB on Co)", "energy_meV_per_magnetic_atom": 18.3}]}, "ground_state": {"method": "r²SCAN", "program": "dft", "energy_above_hull_meV_per_atom": 0}, "notes_on_the_results": {"notes": ["By their coarse meshes of k-points, the list's energies can be several meV off.", "The magnetic order is undecided, since the lowest states are too close to rank with confidence. One of them has opposed spins and no net moment, and the values are for another.", "This is the lowest state found from 15 collinear starts. The list's distances and energies, per magnetic atom, are from rougher runs with fewer k-points, on the structure relaxed from parallel spins. With the two compared states relaxed and with the full k-points, the best other state lies 3.9 meV per magnetic atom higher. The list leaves out further states, from +19.1 up. The atoms that count as magnetic here are half of the Co."]}}